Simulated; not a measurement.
{"formula": "Ba2PdGa3Sn4", "space_group": "P-4m2", "property": "plasma frequency and Fermi velocity", "method": {"name": "r²SCAN", "program": "The DFT code and BoltzTraP2 26.3.1", "known_error": "In our tests on 28 metals, its plasma frequencies missed the measured ones by 13% in the median and were mostly too high, most of all in the magnets Fe and FeSn, at 1.7 and 2.6 times the measured."}, "notes": ["BoltzTraP2 interpolated the bands from 1281 irreducible k-points. The sums over the Fermi surface are at 300 K, without spin–orbit coupling. The plasma frequency is Drude's, unscreened. All electrons are taken to have one mean free path λ, which isn't calculated. Correlations that make electrons heavier are left out.", "The remaining notes are on the crystal's structure and ground state.", "r²SCAN puts grey tin, the reference for Sn, about 0.1 eV per atom too far below white tin, the metal (against the real difference in Mehl et al., arXiv:2010.07168). So a metal's formation energy can be about 0.1 eV too high for each Sn atom, as our fit to measured intermetallics also finds, with a wide scatter. That changes its energy above the hull only where elemental Sn is a competing phase."], "structure": {"cell": {"a": 4.911, "c": 10.944}, "sites": [["Ba", "2g", 0, 0.5, 0.2393], ["Pd", "1a", 0, 0, 0], ["Ga", "1b", 0.5, 0.5, 0], ["Ga", "2g", 0, 0.5, 0.6307], ["Sn", "1c", 0.5, 0.5, 0.5], ["Sn", "1d", 0, 0, 0.5], ["Sn", "2g", 0, 0.5, 0.8807]], "relaxed_in": "r²SCAN", "starting_structure": "a calculated one from the Alexandria database"}, "values": {"plasma_frequency_eV": 3.81, "rms_fermi_velocity_1e5_m_per_s": 5.87, "resistivity_times_mean_free_path_1e-16_ohm_m2": 24.8, "lowest_plasma_frequency_eV": 1.43, "highest_plasma_frequency_eV": 4.55, "resistivity_times_mean_free_path_along_best_axis_1e-16_ohm_m2": 18.1, "resistivity_times_mean_free_path_along_worst_axis_1e-16_ohm_m2": 96.2}, "ground_state": {"method": "r²SCAN", "program": "dft", "energy_above_hull_meV_per_atom": 84, "magnetic_order": "none"}, "notes_on_the_results": {"notes": ["The plasma frequency is 4.55 eV in the ab plane and 1.43 along c, with a root mean square of 3.81. On their own k-mesh, these sums have 0.42 states per eV and atom at the Fermi level.", "The resistivity times λ is 18.1 × 10⁻¹⁶ Ω m² in the ab plane and 96.2 along c, with a harmonic mean of 24.8."]}, "run_times": {"this_property": ["r²SCAN single point with band energies (10 atoms, 192 k-points, bands at 40 k-points): 19 s on 4 vCPUs (AMD EPYC).", "r²SCAN single point with band energies, 8 runs (10 atoms, 192 k-points): from 9 s (bands at 90 k-points) to 68 s (bands at 1,281 k-points) on 16 vCPUs, summing to 3.7 min.", "BoltzTraP2, band interpolation and Boltzmann transport, 5 runs (10 atoms, 5 bands): from 4 s (40 irreducible k-points) to 14 s (1,281 irreducible k-points) on 4 vCPUs (AMD EPYC), summing to 37 s.", "Together these used 63 vCPU-minutes."]}}